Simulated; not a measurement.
{"formula": "CeHf3O8", "space_group": "P1", "property": "electronic permittivity and Born charges", "method": {"name": "HSE06 perturbation theory, with the ions held, on the structure from r²SCAN", "program": "dft", "known_error": "In our tests of HSE06 on 19 crystals without moments, the electronic permittivity was typically 2% from the measured one, and at worst 35% too low."}, "notes": ["The indices and the reflectance, at normal incidence, hold well below the gap and above the vibrations, and the polarisability is by Clausius and Mossotti's relation. A single permittivity is a mean over directions, and the single index and the reflectance follow from the mean electronic permittivity. The principal indices are listed lowest first, and the birefringence is their spread.", "Tensors have x along a and y in the plane of a and b, and a Born tensor is that of the atom at its site's listed position, with a row for each direction of the field. An element's sites are numbered in the structure's order.", "The structure's stability wasn't tested in HSE06.", "The values leave out spin–orbit coupling.", "The remaining notes are on the crystal's structure and ground state.", "The gap in r²SCAN is typically 20 to 30% too narrow, by our tests.", "With spin–orbit coupling a gap in r²SCAN is usually too narrow, so it needn't be nearer the real one than the gap without."], "structure": {"cell": {"a": 5.154, "b": 5.175, "c": 5.311, "alpha": 91.42, "beta": 90.39, "gamma": 91.58}, "sites": [["Ce", "1a", 0, 0, 0], ["Hf", "1a", 0.0246, 0.5139, 0.4563], ["Hf", "1a", 0.4815, 0.5132, 0.9538], ["Hf", "1a", 0.4838, 0.0194, 0.513], ["O", "1a", 0.2192, 0.2694, 0.705], ["O", "1a", 0.244, 0.7559, 0.74], ["O", "1a", 0.2951, 0.7592, 0.2535], ["O", "1a", 0.2996, 0.2706, 0.2233], ["O", "1a", 0.6626, 0.1782, 0.8456], ["O", "1a", 0.7218, 0.6904, 0.6495], ["O", "1a", 0.8116, 0.6293, 0.1434], ["O", "1a", 0.8166, 0.1615, 0.365]], "relaxed_in": "r²SCAN", "starting_structure": "an ordered model of a disordered alloy, made by putting other elements into a structure from the Materials Project or the Crystallography Open Database and relaxing it with the learned potential PET-OMat"}, "values": {"electronic_permittivity": 4.77, "refractive_index": 2.18, "principal_refractive_indices": [2.166, 2.174, 2.211], "birefringence": 0.046, "reflectance_below_the_gap": 0.138, "electronic_polarisability_Å3_per_formula_unit": 18.8, "electronic_permittivity_tensor": [[4.86, -0.07, 0.03], [-0.07, 4.72, 0], [0.03, 0, 4.73]], "born_charges_e": [{"site": "Ce", "mean": 5.57, "tensor": [[5.68, -0.31, -0.2], [-0.33, 5.51, 0.03], [0.09, -0.05, 5.5]]}, {"site": "Hf1", "mean": 5.25, "tensor": [[5.08, -0.24, 0.34], [-0.34, 5.29, -0.09], [0.25, 0.21, 5.38]]}, {"site": "Hf2", "mean": 5.26, "tensor": [[5.61, -0.12, -0.23], [0.18, 5.43, 0.1], [-0.03, -0.02, 4.75]]}, {"site": "Hf3", "mean": 5.24, "tensor": [[5.69, 0.39, 0.42], [0.18, 4.62, -0.12], [-0.12, -0.16, 5.41]]}, {"site": "O1", "mean": -2.66, "tensor": [[-2.61, 0.22, -0.13], [0.2, -2.61, 0.29], [-0.13, 0.3, -2.76]]}, {"site": "O2", "mean": -2.64, "tensor": [[-2.67, 0.26, 0.15], [0.32, -2.58, -0.18], [0.23, -0.12, -2.67]]}, {"site": "O3", "mean": -2.56, "tensor": [[-2.46, -0.25, -0.07], [-0.12, -2.55, -0.26], [-0.22, -0.25, -2.68]]}, {"site": "O4", "mean": -2.67, "tensor": [[-2.54, -0.22, 0.08], [-0.21, -2.72, 0.27], [0.04, 0.22, -2.75]]}, {"site": "O5", "mean": -2.77, "tensor": [[-3.13, 1.07, -0.77], [1.01, -2.78, -0.3], [-0.83, -0.29, -2.4]]}, {"site": "O6", "mean": -2.62, "tensor": [[-2.86, 0.52, 0.48], [0.49, -2.47, 0.1], [0.7, 0.03, -2.53]]}, {"site": "O7", "mean": -2.7, "tensor": [[-2.86, -0.55, -0.82], [-0.65, -2.62, 0.47], [-0.98, 0.44, -2.63]]}, {"site": "O8", "mean": -2.69, "tensor": [[-2.91, -0.76, 0.74], [-0.72, -2.52, -0.32], [1.01, -0.32, -2.62]]}]}, "ground_state": {"method": "r²SCAN", "program": "dft", "energy_above_hull_meV_per_atom": 56, "magnetic_order": "none"}, "run_times": {"this_property": ["HSE06 single point (12 atoms, 36 k-points): 75 s on 16 vCPUs (AMD EPYC).", "HSE06 DFPT permittivity and Born charges with their ground state (12 atoms, 36 k-points): 5.3 min on 16 vCPUs (AMD EPYC).", "Together these used 1.8 vCPU-hours."]}}